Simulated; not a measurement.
{"formula": "Ir7Al", "space_group": "Fm-3m", "property": "orbital make-up of the electronic states", "method": {"name": "r²SCAN, with Löwdin's projections of the states", "program": "our DFT code", "known_error": "In our tests on 61 crystals, our DFT code and VASP agreed within 0.05 eV on a centre and 1 point on a share nine times in ten, but another choice of orbitals often changes a share by 10 to 60% of itself, and typically moves a centre by 0.1 eV, or by 0.3 for an early metal's d and 0.7 for a metal's p."}, "notes": ["Our DFT code projects the states on free atoms' orbitals, made orthogonal by Löwdin's method, and our own script averages over energy, so counts and shares are approximate.", "A shell's centre is the mean energy of the middle 80% of its filled states, over all its element's atoms, and its marks are the means around their 10% and 90% points. Its count includes its share of the bonds, so a formally empty shell has one too.", "Energies are from the Fermi level, and states are counted down to −12 eV, or −17 for Al 3p. A shell may have gaps between its marks, so its centre is a mean and needn't be a level. Weight in a distant band can pull a mark far out, and the centre too.", "Densities of states are of both spins, and are converged to about 5%, except beside narrow peaks and in dips. Those at the Fermi level are averaged over about 0.1 eV, so beside a steep edge they take in its tail.", "The rest of the states lies in shells that aren't named, such as most elements' outer s, or in no orbital, as between the atoms. Most metals' empty p shells aren't projected on, so their neighbours' counts and shares take in part of that weight.", "These states are calculated without spin–orbit coupling, which would split Ir 5d."], "structure": {"cell": {"a": 7.672}, "sites": [["Ir", "4a", 0, 0, 0], ["Ir", "24d", 0, 0.25, 0.25], ["Al", "4b", 0.5, 0.5, 0.5]], "relaxed_in": "r²SCAN", "starting_structure": "a calculated one from the Alexandria database"}, "values": {"filled_shells": {"Ir 5d": {"electrons_per_atom": 7.9, "centre_eV": -3.71, "lower_mark_eV": -6.7, "upper_mark_eV": -0.9}, "Al 3p": {"electrons_per_atom": 2.3, "centre_eV": -5.1, "lower_mark_eV": -8.2, "upper_mark_eV": -2.0}}, "states_at_the_fermi_level_per_eV_per_atom": 0.64, "mean_states_per_eV_per_atom_in_ranges_from_the_fermi_level": {"−1.5 to 0 eV": 0.94, "−0.3 to 0 eV": 0.79, "0 to 0.3 eV": 0.73, "0 to 1.5 eV": 0.78}, "shares_at_the_fermi_level_percent": {"Ir 5d": 87, "Al 3p": 2, "the rest": 10}, "states_at_the_fermi_level_per_eV_per_atom_of_its_element": {"Ir 5d": 0.64, "Al 3p": 0.12}}, "ground_state": {"method": "r²SCAN", "program": "our DFT code", "energy_above_hull_meV_per_atom": 11, "magnetic_order": "none"}, "notes_on_the_results": {"notes": ["Within 1.5 eV of the Fermi level the density of states, per eV and atom and averaged over about 0.1 eV, is highest (1.40) at −1.45 eV. It stays above half of that from −2.68 to −0.08 eV. Within 1.5 eV of the Fermi level it is lowest (0.55) at the upper end of that range."]}, "run_times": {"this_property": ["Our DFT code, r²SCAN single point with density of states (8 atoms, 8×8×8 k-mesh, 15×15×15 k-mesh for the density of states): 13 s on 4 vCPUs (AMD EPYC)."]}}